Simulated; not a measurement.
{"formula": "K2Cr2O7", "space_group": "P-1", "property": "electric field gradients and quadrupole couplings", "method": {"name": "r²SCAN", "program": "dft", "known_error": "In our tests on 74 crystals, 83 quadrupole couplings of various elements lay typically 10% from the measured ones, and within 25% four times in five, though small ones can be far off."}, "notes": ["The gradients are for atoms at rest. Vzz is the tensor's principal value of largest size. A coupling is the size of eQVzz/h, for the isotope's tabulated quadrupole moment Q (Stone, IAEA, INDC(NDS)-0833, 2021). A site's number counts its element's sites in the structure's order.", "The remaining notes are on the crystal's structure and ground state.", "In a chromate or an alkali metal's vanadate, the gap in r²SCAN can be too wide, as four were by 15 to 23% in our tests."], "structure": {"cell": {"a": 7.376, "b": 7.397, "c": 13.388, "alpha": 94.68, "beta": 98.27, "gamma": 90.5}, "sites": [["K", "2i", 0.1222, 0.1474, 0.14], ["K", "2i", 0.2575, 0.2577, 0.8464], ["K", "2i", 0.296, 0.8357, 0.6409], ["K", "2i", 0.3374, 0.581, 0.341], ["Cr", "2i", 0.1874, 0.069, 0.3891], ["Cr", "2i", 0.1914, 0.3421, 0.583], ["Cr", "2i", 0.1997, 0.6801, 0.0868], ["Cr", "2i", 0.3994, 0.7236, 0.8954], ["O", "2i", 0.0271, 0.9828, 0.3037], ["O", "2i", 0.043, 0.4317, 0.6469], ["O", "2i", 0.0297, 0.8086, 0.0533], ["O", "2i", 0.0787, 0.2038, 0.4772], ["O", "2i", 0.1303, 0.5143, 0.1428], ["O", "2i", 0.2658, 0.8804, 0.8532], ["O", "2i", 0.2905, 0.5955, 0.977], ["O", "2i", 0.302, 0.9132, 0.4442], ["O", "2i", 0.3116, 0.4978, 0.544], ["O", "2i", 0.3206, 0.1963, 0.3374], ["O", "2i", 0.3273, 0.2168, 0.6517], ["O", "2i", 0.3534, 0.7979, 0.1621], ["O", "2i", 0.4134, 0.1894, 0.0436], ["O", "2i", 0.4391, 0.5864, 0.8016]], "relaxed_in": "r²SCAN", "starting_structure": "a measured one from the Crystallography Open Database"}, "values": {"sites": {"K1": {"Vzz_1e21_V_per_m2": 1.26, "asymmetry": 0.7, "Vzz_axis": "at 54° to its shortest bond (to O)", "isotope": "39K", "quadrupole_coupling_size_MHz": 1.84, "highest_NQR_line_MHz": 0.992}, "K2": {"Vzz_1e21_V_per_m2": -1.57, "asymmetry": 0.43, "Vzz_axis": "at 21° to its shortest bond (to O)", "isotope": "39K", "quadrupole_coupling_size_MHz": 2.28, "highest_NQR_line_MHz": 1.18}, "K3": {"Vzz_1e21_V_per_m2": -1.04, "asymmetry": 0.73, "Vzz_axis": "at 24° to its shortest bond (to O)", "isotope": "39K", "quadrupole_coupling_size_MHz": 1.52, "highest_NQR_line_MHz": 0.825}, "K4": {"Vzz_1e21_V_per_m2": 0.54, "asymmetry": 0.48, "Vzz_axis": "at 73° to its shortest bond (to O)", "isotope": "39K", "quadrupole_coupling_size_MHz": 0.792, "highest_NQR_line_MHz": 0.411}, "Cr1": {"Vzz_1e21_V_per_m2": 3.5, "asymmetry": 0.48, "isotope": "53Cr", "quadrupole_coupling_size_MHz": 12.7, "highest_NQR_line_MHz": 6.58}, "Cr2": {"Vzz_1e21_V_per_m2": 3.23, "asymmetry": 0.29, "isotope": "53Cr", "quadrupole_coupling_size_MHz": 11.7, "highest_NQR_line_MHz": 5.94}, "Cr3": {"Vzz_1e21_V_per_m2": 2.78, "asymmetry": 0.16, "isotope": "53Cr", "quadrupole_coupling_size_MHz": 10.1, "highest_NQR_line_MHz": 5.06}, "Cr4": {"Vzz_1e21_V_per_m2": 3.59, "asymmetry": 0.45, "isotope": "53Cr", "quadrupole_coupling_size_MHz": 13.0, "highest_NQR_line_MHz": 6.73}, "O1": {"Vzz_1e21_V_per_m2": -4.6, "asymmetry": 0.75, "isotope": "17O", "quadrupole_coupling_size_MHz": 2.85, "highest_NQR_line_MHz": 0.785}, "O2": {"Vzz_1e21_V_per_m2": -4.31, "asymmetry": 0.79, "isotope": "17O", "quadrupole_coupling_size_MHz": 2.67, "highest_NQR_line_MHz": 0.731}, "O3": {"Vzz_1e21_V_per_m2": -4.62, "asymmetry": 0.63, "isotope": "17O", "quadrupole_coupling_size_MHz": 2.86, "highest_NQR_line_MHz": 0.805}, "O4": {"Vzz_1e21_V_per_m2": 5.74, "asymmetry": 0.62, "isotope": "17O", "quadrupole_coupling_size_MHz": 3.55, "highest_NQR_line_MHz": 1.0}, "O5": {"Vzz_1e21_V_per_m2": -4.4, "asymmetry": 0.75, "isotope": "17O", "quadrupole_coupling_size_MHz": 2.72, "highest_NQR_line_MHz": 0.75}, "O6": {"Vzz_1e21_V_per_m2": -4.84, "asymmetry": 0.62, "isotope": "17O", "quadrupole_coupling_size_MHz": 3.0, "highest_NQR_line_MHz": 0.845}, "O7": {"Vzz_1e21_V_per_m2": 5.81, "asymmetry": 0.62, "isotope": "17O", "quadrupole_coupling_size_MHz": 3.6, "highest_NQR_line_MHz": 1.01}, "O8": {"Vzz_1e21_V_per_m2": -4.31, "asymmetry": 0.66, "isotope": "17O", "quadrupole_coupling_size_MHz": 2.67, "highest_NQR_line_MHz": 0.747}, "O9": {"Vzz_1e21_V_per_m2": -4.7, "asymmetry": 0.62, "isotope": "17O", "quadrupole_coupling_size_MHz": 2.91, "highest_NQR_line_MHz": 0.819}, "O10": {"Vzz_1e21_V_per_m2": -4.57, "asymmetry": 0.62, "isotope": "17O", "quadrupole_coupling_size_MHz": 2.83, "highest_NQR_line_MHz": 0.798}, "O11": {"Vzz_1e21_V_per_m2": -4.79, "asymmetry": 0.63, "isotope": "17O", "quadrupole_coupling_size_MHz": 2.97, "highest_NQR_line_MHz": 0.835}, "O12": {"Vzz_1e21_V_per_m2": -4.34, "asymmetry": 0.66, "isotope": "17O", "quadrupole_coupling_size_MHz": 2.69, "highest_NQR_line_MHz": 0.752}, "O13": {"Vzz_1e21_V_per_m2": -4.5, "asymmetry": 0.71, "isotope": "17O", "quadrupole_coupling_size_MHz": 2.79, "highest_NQR_line_MHz": 0.774}, "O14": {"Vzz_1e21_V_per_m2": -4.78, "asymmetry": 0.76, "isotope": "17O", "quadrupole_coupling_size_MHz": 2.96, "highest_NQR_line_MHz": 0.813}}}, "ground_state": {"method": "r²SCAN", "program": "dft", "energy_above_hull_meV_per_atom": 0, "magnetic_order": "none"}, "run_times": {"this_property": ["r²SCAN single point with electric field gradients (44 atoms, 60 k-points): 50 s on 16 vCPUs (AMD EPYC)."]}}